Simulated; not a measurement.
{"material": "Ga on CdSe(10-10)", "family": "semiconductors under one contact", "design": {"semiconductor": "CdSe", "face": "(10-10)", "contact": "Ga"}, "name": "Ga on CdSe(10-10)", "semiconductor": "CdSe", "semiconductor_face": "(10-10)", "contact": "Ga", "contact_structure": "α-gallium", "contact_space_group": "Cmce", "spin": "none, so any magnetic order is left out", "terminating_element": null, "segregated_element": null, "method": "Periodic cells of alternating semiconductor and contact, each with two interfaces and its own orientation of the contact, which takes the strain. The learned potential PET-MAD chose each cell's endings and arrangement. Our DFT code then relaxed all but the semiconductor's middle in r²SCAN (PAW, 480 eV). A barrier joins r²SCAN's Fermi level to the bulk's HSE06 band edges through the electrostatic potential in that middle, with spin–orbit coupling in the valence edge. It and the interface energy are means of the cell's two interfaces. The interface energy is against the bulk semiconductor and the strained contact, whose strain energy is the learned potential's, at the chemical potentials given, which are in the middle of any range that is left free, and against the pure element for any added atoms. That with no reservoir has each cell at the potentials that favour it least, of those that the two crystals allow. A relaxation has settled once its forces are under 0.12 eV/Å and the next step promises under 0.03 eV, or once they are under 0.35 eV/Å and two steps have gained under 0.03 eV.", "check_against_measurements": {"summary": "The calculated electron barriers were compared with 84 published values, for cleanly laid metals and a few silicides on 16 semiconductors, and their difference between two semiconductors under one contact was 0.42 eV off (root mean square), or 0.38 eV without two partly finished cases. Diamond, SiC, GaN and ZnO were then set aside, as their barriers had been 0.6 to 1.2 eV off in separate checks of changing the contact, and on the other eleven it was 0.30 eV off, against 0.58 eV for predicting none, with barriers that were 0.16 eV too low on average, and nearly 0.4 eV on ZnS, ZnTe and CdTe. The difference between two contacts on one III–V crystal was worse than predicting none, and so was that between two nitrides or other such compounds on Si or Ge. On Ge, counting a later comparison, six of the seven contacts that were calculated under 0.35 eV measure 0.49 to 0.60. The ordered alloys, InAs, GaSb, AlSb, AlP, BP, BAs, BeTe, CdSe, the polar faces of CdS, compound contacts on any of these but Si and Ge, hole barriers, interface energies and the effect of changing the face are unchecked.", "properties": {"electron barrier": {"bar": "missed, with an error in a change of 0.42 eV, against a bar of 0.40 and 1.50 for predicting no change, once two partly finished cases are counted", "least_change_taken_as_resolved": "0.45 eV"}}, "failed": {"a barrier's change between two contacts on one III–V crystal": "an error in a change of 0.22 eV, against a bar of 0.40 and 0.17 for predicting no change", "a barrier's change between two nitrides or other such compounds on Si or Ge": "an error in a change of 0.36 eV, against a bar of 0.40 and 0.26 for predicting no change"}}, "notes": ["every interface is clean and at 0 K; the search lets the outer 3 to 4 Å of each crystal mix, which for a reactive metal can take up most or all of the contact, as that may be only 11 Å thick", "the search is short and can miss the lowest arrangement, and the barriers have no image lowering or band bending", "the k-mesh is shifted to leave out the zone's centre, so states at a band's very edge aren't sampled; a negative barrier means that the Fermi level lies in the band, and its size is rough", "VASP supplied the band edges' small steps from the k-mesh to the true extrema, and the spin–orbit shift"], "caution": "Some of these results are doubtful; see the notes after them.", "electron_barrier_eV": -0.18, "hole_barrier_eV": 1.59, "hse06_band_gap_eV": 1.41, "interface_energy_J_per_m2": 0.25, "interface_energy_with_no_reservoir_J_per_m2": 0.65, "values_are": "means over the cells", "cells_without_a_result": 0, "barrier_standard_error_eV": 0.1, "barrier_standard_error_is": "from the 0.14 eV by which such a contact's cells usually scatter", "chemical_potentials_against_the_elements_eV": {"Cd": -0.76, "Se": -0.76, "Ga": 0.0}, "cells": [{"contact_face": "(100)", "contact_strains_percent": [-3.9, -6.7], "area_angstrom2": 61.6, "formula": "Cd22Ga47Se27", "electron_barrier_eV": -0.14, "hole_barrier_eV": 1.56, "interface_energy_J_per_m2": 0.19, "rough_electron_barriers_at_the_semiconductors_upper_and_lower_faces_from_the_field_in_its_middle_eV": [-0.28, -0.01], "k_mesh": [4, 4, 1], "largest_force_eV_per_angstrom": 0.079, "relaxation_settled": true, "thickest_mixed_layer_angstrom": 2.8, "contact_atoms": 47, "contact_atoms_over_3.6_angstrom_from_the_semiconductors": 35, "structure_from_the_learned_potential": {"lattice_angstrom": [[4.346, 7.089, 0.0], [-4.346, 7.089, 0.0], [1.606, -0.113, 38.316]], "species": ["Ga", "Ga", "Ga", "Ga", "Ga", "Ga", "Ga", "Ga", "Ga", "Ga", "Ga", "Ga", "Ga", "Ga", "Se", "Se", "Se", "Se", "Cd", "Cd", "Cd", "Se", "Cd", "Se", "Cd", "Se", "Cd", "Se", "Cd", "Se", "Cd", "Se", "Cd", "Se", "Cd", "Se", "Cd", "Se", "Cd", "Se", "Cd", "Se", "Cd", "Se", "Cd", "Se", "Cd", "Se", "Cd", "Se", "Cd", "Se", "Cd", "Se", "Se", "Cd", "Cd", "Cd", "Se", "Se", "Se", "Se", "Ga", "Ga", "Ga", "Ga", "Ga", "Ga", "Se", "Ga", "Ga", "Ga", "Ga", "Ga", "Ga", "Ga", "Ga", "Ga", "Ga", "Ga", "Ga", "Ga", "Ga", "Ga", "Ga", "Ga", "Ga", "Ga", "Ga", "Ga", "Ga", "Ga", "Ga", "Ga", "Ga", "Ga"], "cartesian_positions_angstrom": [[2.232, 8.131, -14.172], [-2.097, 8.07, -14.104], [0.088, 6.848, -13.996], [4.402, 6.876, -13.988], [0.855, 11.68, -13.996], [0.858, 4.554, -13.941], [-1.377, 3.363, -13.809], [-1.349, 10.404, -13.833], [0.125, 8.301, -11.824], [0.103, 1.205, -11.801], [0.004, 3.69, -11.544], [-0.003, 10.795, -11.563], [2.18, 4.599, -10.756], [-2.165, 4.615, -10.787], [2.274, 7.158, -10.734], [-2.072, 7.17, -10.74], [2.154, 4.388, -8.173], [-2.193, 4.379, -8.194], [2.178, 7.076, -8.054], [-2.168, 7.064, -8.059], [-0.022, 3.568, -6.898], [0.007, 0.902, -6.895], [-0.013, 10.657, -6.898], [0.002, 7.991, -6.895], [0.0, 14.177, -4.391], [0.0, 11.513, -4.391], [0.0, 7.088, -4.391], [0.0, 4.424, -4.391], [-2.173, 10.633, -3.136], [-2.173, 7.968, -3.136], [2.173, 10.633, -3.136], [2.173, 7.968, -3.136], [-2.173, 7.088, -0.627], [-2.173, 4.424, -0.627], [2.173, 7.088, -0.627], [2.173, 4.424, -0.627], [0.0, 10.633, 0.627], [0.0, 7.968, 0.627], [0.0, 3.544, 0.627], [0.0, 0.879, 0.627], [0.0, 7.088, 3.136], [0.0, 4.424, 3.136], [0.0, 14.177, 3.136], [0.0, 11.513, 3.136], [2.173, 10.633, 4.391], [2.173, 7.968, 4.391], [-2.173, 10.633, 4.391], [-2.173, 7.968, 4.391], [2.166, 7.067, 6.862], [2.199, 4.405, 6.926], [-2.162, 7.082, 6.874], [-2.158, 4.418, 6.92], [0.018, 3.515, 8.123], [0.01, 7.947, 8.156], [-0.008, 0.854, 8.122], [0.03, 10.609, 8.154], [0.03, 7.123, 10.667], [4.302, 7.076, 10.605], [0.035, 4.398, 10.674], [0.049, 11.46, 10.718], [-2.214, 8.203, 11.712], [2.198, 8.191, 11.866], [-2.091, 3.665, 12.04], [2.174, 3.698, 12.044], [-2.388, 7.16, 14.037], [-2.125, 4.678, 14.308], [2.291, 7.231, 14.355], [2.267, 4.731, 14.31], [-0.176, 8.214, 14.835], [0.062, 10.722, 14.971], [0.148, 1.258, 15.369], [0.092, 3.801, 15.138], [1.604, 10.201, 17.189], [1.27, 5.622, 16.869], [-1.436, 7.938, 17.107], [-3.787, 6.6, 17.35], [2.495, 7.857, 17.146], [-1.312, 5.317, 16.952], [1.419, 2.944, 17.359], [-0.663, 11.492, 17.373], [-0.486, 0.716, 19.507], [-0.464, 8.007, 19.487], [0.252, 3.008, 19.752], [0.301, 10.3, 19.75], [-1.82, 4.336, 19.379], [2.36, 4.35, 19.679], [-2.579, 6.628, 19.789], [1.591, 6.664, 19.608], [-0.637, 11.504, 22.02], [-0.686, 4.446, 21.859], [-3.933, 6.627, 22.02], [0.395, 6.634, 22.021], [2.566, 7.963, 21.836], [-1.741, 8.047, 21.864], [1.536, 10.164, 22.13], [1.485, 3.105, 22.145]]}, "structure_relaxed_in_r2scan": {"lattice_angstrom": [[4.346, 7.089, 0.0], [-4.346, 7.089, 0.0], [1.591, -0.066, 38.354]], "species": ["Ga", "Ga", "Ga", "Ga", "Ga", "Ga", "Ga", "Ga", "Ga", "Ga", "Ga", "Ga", "Ga", "Ga", "Se", "Se", "Se", "Se", "Cd", "Cd", "Cd", "Se", "Cd", "Se", "Cd", "Se", "Cd", "Se", "Cd", "Se", "Cd", "Se", "Cd", "Se", "Cd", "Se", "Cd", "Se", "Cd", "Se", "Cd", "Se", "Cd", "Se", "Cd", "Se", "Cd", "Se", "Cd", "Se", "Cd", "Se", "Cd", "Se", "Se", "Cd", "Cd", "Cd", "Se", "Se", "Se", "Se", "Ga", "Ga", "Ga", "Ga", "Ga", "Ga", "Se", "Ga", "Ga", "Ga", "Ga", "Ga", "Ga", "Ga", "Ga", "Ga", "Ga", "Ga", "Ga", "Ga", "Ga", "Ga", "Ga", "Ga", "Ga", "Ga", "Ga", "Ga", "Ga", "Ga", "Ga", "Ga", "Ga", "Ga"], "cartesian_positions_angstrom": [[2.262, 8.218, -14.257], [-2.071, 8.166, -14.161], [0.103, 6.918, -14.002], [4.422, 6.943, -14.022], [0.857, 11.727, -13.896], [0.868, 4.616, -13.896], [-1.369, 3.467, -13.797], [-1.36, 10.496, -13.81], [0.166, 8.234, -11.808], [0.146, 1.14, -11.789], [-0.004, 3.623, -11.545], [-0.018, 10.713, -11.536], [2.176, 4.536, -10.736], [-2.172, 4.543, -10.766], [2.28, 7.105, -10.755], [-2.081, 7.112, -10.752], [2.134, 4.395, -8.144], [-2.213, 4.378, -8.157], [2.179, 7.07, -8.074], [-2.172, 7.054, -8.079], [-0.04, 3.56, -6.91], [0.006, 0.898, -6.888], [-0.034, 10.645, -6.909], [-0.001, 7.984, -6.89], [0.0, 14.177, -4.391], [0.0, 11.513, -4.391], [0.0, 7.088, -4.391], [0.0, 4.424, -4.391], [-2.173, 10.633, -3.136], [-2.173, 7.968, -3.136], [2.173, 10.633, -3.136], [2.173, 7.968, -3.136], [-2.173, 7.088, -0.627], [-2.173, 4.424, -0.627], [2.173, 7.088, -0.627], [2.173, 4.424, -0.627], [0.0, 10.633, 0.627], [0.0, 7.968, 0.627], [0.0, 3.544, 0.627], [0.0, 0.879, 0.627], [0.0, 7.088, 3.136], [0.0, 4.424, 3.136], [0.0, 14.177, 3.136], [0.0, 11.513, 3.136], [2.173, 10.633, 4.391], [2.173, 7.968, 4.391], [-2.173, 10.633, 4.391], [-2.173, 7.968, 4.391], [2.166, 7.054, 6.873], [2.211, 4.396, 6.916], [-2.16, 7.071, 6.888], [-2.148, 4.41, 6.914], [0.03, 3.52, 8.152], [0.014, 7.944, 8.143], [-0.008, 0.856, 8.105], [0.038, 10.61, 8.188], [0.037, 7.119, 10.675], [4.309, 7.059, 10.6], [0.091, 4.401, 10.687], [0.084, 11.449, 10.736], [-2.209, 8.198, 11.686], [2.214, 8.174, 11.859], [-2.042, 3.65, 12.011], [2.22, 3.682, 12.045], [-2.4, 7.172, 14.013], [-2.068, 4.681, 14.265], [2.264, 7.24, 14.334], [2.314, 4.724, 14.348], [-0.178, 8.195, 14.777], [0.154, 10.692, 14.956], [0.105, 1.276, 15.297], [0.148, 3.799, 15.16], [1.529, 10.175, 17.32], [1.229, 5.654, 16.97], [-1.38, 7.858, 17.058], [-3.783, 6.595, 17.296], [2.495, 7.901, 17.075], [-1.33, 5.245, 16.877], [1.396, 2.808, 17.376], [-0.717, 11.495, 17.196], [-0.557, 0.792, 19.448], [-0.515, 8.029, 19.462], [0.27, 3.085, 19.811], [0.324, 10.329, 19.8], [-1.798, 4.398, 19.381], [2.404, 4.355, 19.536], [-2.674, 6.662, 19.769], [1.555, 6.676, 19.636], [-0.712, 11.507, 22.024], [-0.738, 4.44, 21.936], [-3.926, 6.641, 22.068], [0.408, 6.64, 22.069], [2.571, 7.962, 21.823], [-1.747, 8.041, 21.841], [1.486, 10.186, 22.214], [1.432, 3.108, 22.224]]}}, {"contact_face": "(001)", "contact_strains_percent": [-2.7, -6.7], "area_angstrom2": 61.6, "formula": "Cd25Ga54Se28", "electron_barrier_eV": -0.21, "hole_barrier_eV": 1.62, "interface_energy_J_per_m2": 0.32, "k_mesh": [4, 4, 1], "largest_force_eV_per_angstrom": 0.062, "relaxation_settled": true, "thickest_mixed_layer_angstrom": 0.2, "contact_atoms": 54, "contact_atoms_over_3.6_angstrom_from_the_semiconductors": 45, "structure_from_the_learned_potential": {"lattice_angstrom": [[4.346, 7.089, 0.0], [-4.346, 7.089, 0.0], [-0.083, 8.795, 42.357]], "species": ["Ga", "Ga", "Ga", "Ga", "Ga", "Ga", "Ga", "Ga", "Ga", "Ga", "Ga", "Ga", "Ga", "Ga", "Ga", "Ga", "Se", "Se", "Se", "Se", "Cd", "Cd", "Cd", "Cd", "Se", "Se", "Cd", "Se", "Cd", "Se", "Cd", "Se", "Cd", "Se", "Cd", "Se", "Cd", "Se", "Cd", "Se", "Cd", "Se", "Cd", "Se", "Cd", "Se", "Cd", "Se", "Cd", "Se", "Cd", "Se", "Cd", "Se", "Cd", "Se", "Cd", "Se", "Se", "Se", "Cd", "Cd", "Cd", "Cd", "Se", "Se", "Se", "Se", "Ga", "Cd", "Ga", "Ga", "Ga", "Ga", "Ga", "Ga", "Ga", "Ga", "Ga", "Ga", "Ga", "Ga", "Ga", "Ga", "Ga", "Ga", "Ga", "Ga", "Ga", "Ga", "Ga", "Ga", "Ga", "Ga", "Ga", "Ga", "Ga", "Ga", "Ga", "Ga", "Ga", "Ga", "Ga", "Ga", "Ga", "Ga", "Ga"], "cartesian_positions_angstrom": [[1.918, 4.077, -17.484], [-2.317, 5.04, -17.174], [-0.252, 8.307, -17.052], [-0.332, 1.241, -16.966], [-0.094, 6.058, -15.752], [-0.166, 13.159, -15.638], [-2.026, 9.331, -15.301], [2.441, 9.462, -14.964], [2.036, 4.844, -15.061], [-2.266, 5.203, -14.525], [0.314, 8.329, -14.244], [0.382, 1.044, -14.202], [0.048, 3.732, -13.915], [-0.093, 10.928, -13.971], [-1.162, 6.832, -12.84], [-0.116, 0.208, -11.906], [-0.044, 4.687, -11.65], [-0.066, 11.785, -11.623], [2.156, 7.923, -10.795], [-2.308, 7.903, -10.726], [2.119, 3.51, -10.537], [2.189, 10.544, -10.575], [2.216, 7.106, -8.252], [-2.167, 7.034, -8.118], [-2.198, 4.384, -8.113], [2.161, 4.424, -8.09], [-0.015, 3.523, -6.86], [0.005, 0.866, -6.926], [-0.022, 10.582, -6.853], [0.026, 7.929, -6.954], [0.0, 14.177, -4.391], [0.0, 11.513, -4.391], [0.0, 7.088, -4.391], [0.0, 4.424, -4.391], [-2.173, 10.633, -3.136], [-2.173, 7.968, -3.136], [2.173, 10.633, -3.136], [2.173, 7.968, -3.136], [-2.173, 7.088, -0.627], [-2.173, 4.424, -0.627], [2.173, 7.088, -0.627], [2.173, 4.424, -0.627], [0.0, 10.633, 0.627], [0.0, 7.968, 0.627], [0.0, 3.544, 0.627], [0.0, 0.879, 0.627], [0.0, 7.088, 3.136], [0.0, 4.424, 3.136], [0.0, 14.177, 3.136], [0.0, 11.513, 3.136], [2.173, 10.633, 4.391], [2.173, 7.968, 4.391], [-2.173, 10.633, 4.391], [-2.173, 7.968, 4.391], [2.172, 7.077, 6.864], [2.191, 4.417, 6.913], [-2.168, 7.057, 6.86], [-2.154, 4.396, 6.946], [0.004, 0.862, 8.116], [-0.001, 7.939, 8.137], [0.004, 10.598, 8.142], [0.041, 3.522, 8.155], [4.304, 7.03, 10.576], [-0.009, 7.056, 10.619], [-0.056, 11.456, 10.711], [0.098, 4.385, 10.722], [-2.22, 8.239, 11.652], [2.167, 8.006, 11.825], [2.181, 3.707, 12.024], [-2.166, 3.662, 12.148], [2.259, 7.248, 14.216], [-2.156, 7.755, 14.094], [-1.648, 11.316, 14.445], [-1.756, 5.216, 14.363], [2.188, 9.858, 14.899], [0.441, 5.917, 15.339], [0.15, 13.118, 15.046], [-0.206, 8.988, 15.107], [0.104, 1.626, 15.223], [1.468, 3.748, 16.683], [-2.871, 4.496, 16.78], [-0.196, 0.071, 17.431], [-0.166, 7.572, 17.308], [-0.436, 10.179, 17.593], [-2.03, 6.178, 18.407], [1.84, 6.011, 18.038], [-0.841, 2.751, 17.511], [0.025, 4.508, 19.364], [1.702, 8.637, 18.984], [-2.51, 8.78, 18.512], [-0.141, 12.906, 19.73], [-0.036, 10.344, 20.287], [-1.884, 5.95, 20.941], [1.494, 6.527, 20.71], [1.232, 2.606, 20.8], [-0.609, 8.109, 21.483], [2.589, 10.279, 21.227], [-2.054, 11.633, 22.215], [-0.443, 14.921, 21.378], [0.496, 12.232, 22.545], [-2.49, 9.092, 23.361], [1.762, 8.136, 22.903], [-0.45, 4.901, 23.094], [-0.555, 7.422, 24.134], [1.75, 10.379, 24.082], [-2.598, 11.366, 24.811], [-0.074, 14.515, 23.977]]}, "structure_relaxed_in_r2scan": {"lattice_angstrom": [[4.346, 7.089, 0.0], [-4.346, 7.089, 0.0], [-0.137, 8.587, 42.442]], "species": ["Ga", "Ga", "Ga", "Ga", "Ga", "Ga", "Ga", "Ga", "Ga", "Ga", "Ga", "Ga", "Ga", "Ga", "Ga", "Ga", "Se", "Se", "Se", "Se", "Cd", "Cd", "Cd", "Cd", "Se", "Se", "Cd", "Se", "Cd", "Se", "Cd", "Se", "Cd", "Se", "Cd", "Se", "Cd", "Se", "Cd", "Se", "Cd", "Se", "Cd", "Se", "Cd", "Se", "Cd", "Se", "Cd", "Se", "Cd", "Se", "Cd", "Se", "Cd", "Se", "Cd", "Se", "Se", "Se", "Cd", "Cd", "Cd", "Cd", "Se", "Se", "Se", "Se", "Ga", "Cd", "Ga", "Ga", "Ga", "Ga", "Ga", "Ga", "Ga", "Ga", "Ga", "Ga", "Ga", "Ga", "Ga", "Ga", "Ga", "Ga", "Ga", "Ga", "Ga", "Ga", "Ga", "Ga", "Ga", "Ga", "Ga", "Ga", "Ga", "Ga", "Ga", "Ga", "Ga", "Ga", "Ga", "Ga", "Ga", "Ga", "Ga"], "cartesian_positions_angstrom": [[1.862, 4.456, -17.612], [-2.348, 5.181, -17.302], [-0.18, 8.4, -17.043], [-0.304, 1.335, -16.86], [-0.04, 6.031, -15.82], [-0.257, 13.191, -15.553], [-2.023, 9.208, -15.3], [2.415, 9.552, -14.893], [2.048, 4.709, -15.095], [-2.256, 5.236, -14.624], [0.335, 8.249, -14.267], [0.346, 1.031, -14.128], [0.096, 3.698, -13.876], [-0.043, 10.868, -14.007], [-1.139, 6.789, -12.849], [-0.152, 0.169, -11.853], [-0.078, 4.659, -11.612], [-0.063, 11.752, -11.625], [2.113, 7.878, -10.766], [-2.32, 7.89, -10.728], [2.118, 3.505, -10.554], [2.162, 10.506, -10.575], [2.22, 7.084, -8.241], [-2.158, 7.022, -8.166], [-2.2, 4.371, -8.094], [2.16, 4.407, -8.073], [-0.018, 3.502, -6.87], [0.019, 0.846, -6.917], [-0.023, 10.566, -6.862], [0.023, 7.913, -6.94], [0.0, 14.177, -4.391], [0.0, 11.513, -4.391], [0.0, 7.088, -4.391], [0.0, 4.424, -4.391], [-2.173, 10.633, -3.136], [-2.173, 7.968, -3.136], [2.173, 10.633, -3.136], [2.173, 7.968, -3.136], [-2.173, 7.088, -0.627], [-2.173, 4.424, -0.627], [2.173, 7.088, -0.627], [2.173, 4.424, -0.627], [0.0, 10.633, 0.627], [0.0, 7.968, 0.627], [0.0, 3.544, 0.627], [0.0, 0.879, 0.627], [0.0, 7.088, 3.136], [0.0, 4.424, 3.136], [0.0, 14.177, 3.136], [0.0, 11.513, 3.136], [2.173, 10.633, 4.391], [2.173, 7.968, 4.391], [-2.173, 10.633, 4.391], [-2.173, 7.968, 4.391], [2.161, 7.063, 6.872], [2.175, 4.408, 6.904], [-2.18, 7.048, 6.874], [-2.167, 4.393, 6.932], [-0.012, 0.869, 8.086], [-0.009, 7.953, 8.101], [-0.01, 10.614, 8.175], [0.022, 3.529, 8.186], [4.246, 7.044, 10.568], [-0.019, 7.068, 10.6], [-0.107, 11.478, 10.703], [0.066, 4.405, 10.719], [-2.248, 8.243, 11.57], [2.125, 8.07, 11.778], [2.129, 3.703, 12.013], [-2.214, 3.724, 12.178], [2.264, 7.286, 14.16], [-2.171, 7.776, 14.019], [-1.542, 11.189, 14.411], [-1.752, 5.247, 14.385], [2.16, 9.882, 14.937], [0.483, 5.911, 15.268], [0.108, 13.107, 14.902], [-0.193, 8.922, 15.058], [0.092, 1.63, 15.149], [1.553, 3.793, 16.653], [-2.797, 4.544, 16.831], [-0.198, -0.03, 17.368], [-0.183, 7.49, 17.265], [-0.357, 10.125, 17.556], [-2.121, 6.277, 18.462], [1.873, 6.004, 18.084], [-0.767, 2.662, 17.512], [0.04, 4.434, 19.295], [1.669, 8.62, 18.872], [-2.588, 8.828, 18.424], [-0.102, 13.015, 19.91], [-0.041, 10.343, 20.256], [-1.812, 5.831, 20.97], [1.533, 6.57, 20.73], [1.715, 2.521, 20.846], [-0.562, 8.014, 21.583], [2.551, 10.226, 21.037], [-2.174, 11.689, 22.345], [-0.331, 15.159, 21.417], [0.425, 12.143, 22.589], [-2.502, 9.056, 23.457], [1.745, 8.361, 22.919], [-0.497, 4.908, 23.206], [-0.543, 7.472, 24.241], [1.733, 10.456, 24.363], [-2.59, 11.269, 24.95], [-0.242, 14.581, 23.97]]}}], "notes_on_the_results": {"notes": ["in cells 1 and 2 the two interfaces together are rich in the semiconductor's anions, as the search could choose among a face's endings and add atoms; a real contact with fewer to draw on could have another barrier", "at electron barriers under 0.16 eV the Fermi level is inside r²SCAN's own conduction band, whose electrons may hold the barrier up", "in 1 of its 2 cells the two crystals have mixed, so the interface isn't abrupt: the barrier there is that of the mixed layer found, and not of the contact's own crystal and face, and the interface energy includes the heat of that reaction, as far as this thin cell and short search let it go", "the search could add or remove atoms at the chemical potentials given, as if from a reservoir, and the interface energy includes what that gained; had the two crystals been their only source, with pure elements left over, the same cells would give 0.65 J/m², or less if those elements reacted in turn", "in cell 2 the thin contact has sheared, changed its structure or lost its order, as most atoms in its middle have left its crystal's sites, and the interface energy includes what that gained", "the calculated gap is 0.2 to 0.4 eV narrower than the measured one"]}, "run_times": ["structure search with the learned potential PET-MAD, 2 runs (96 to 107 atoms): 698 to 703 s each on 16 vCPUs (AMD EPYC).", "r²SCAN relaxation in our DFT code, 2 runs (96 to 107 atoms): 85 to 183 s each on 16 vCPUs (AMD EPYC).", "r²SCAN single point in our DFT code (96 atoms): 558 s on 16 vCPUs (AMD EPYC).", "r²SCAN single point in our DFT code (107 atoms): 249 s on 16 vCPUs (AMD EPYC)."]}